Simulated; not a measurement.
{"formula": "Sc5Mg2Ni2Pd", "space_group": "P4/mbm", "property": "relaxed structure and formation energy", "method": {"name": "r²SCAN", "program": "dft", "known_error": "On alloys and other crystals with few anions or none in our tests, it missed measured formation enthalpies by 0.05 eV per atom and volumes by 1.5% on average. Its competing phases and elements may have used any of our builds. Put on one zero, their energies agreed within 0.13 meV per atom in nine of ten, but about one magnetic run in fifty ended in another state."}, "notes": ["A learned potential took the relaxation's first steps, and DFT finished it. No distortion of lower symmetry was looked for, except any that an order of spins or orbitals brings, so the crystal may be unstable against one.", "The hull is built from a list of measured and predicted phases of these elements, in the same method. Most of those were relaxed by a learned potential and then loosely by DFT, which in a few left the potential's cell as it was.", "In our tests the cohesive energies of 22 transition metals missed by 0.4 eV per atom on average, and a compound carries its elements' errors in proportion.", "The states at the Fermi level are averaged over about 0.1 eV.", "A label such as Sc1 counts that element's sites, in the structure's order.", "Our list of phases has no other structure of this formula, so none was compared."], "structure": {"cell": {"a": 10.929, "c": 3.292}, "sites": [["Sc", "2c", 0, 0.5, 0.5], ["Sc", "8j", 0.0695, 0.2016, 0.5], ["Mg", "4g", 0.1747, 0.6747, 0], ["Ni", "4g", 0.3686, 0.8686, 0], ["Pd", "2a", 0, 0, 0]], "relaxed_in": "r²SCAN", "before_relaxation": {"source": "a calculated one from the Alexandria database", "space_group": "P4/mbm", "cell": {"a": 10.898, "c": 3.357}, "sites": [["Sc", "2c", 0, 0.5, 0.5], ["Sc", "8j", 0.0698, 0.2016, 0.5], ["Mg", "4g", 0.1744, 0.6744, 0], ["Ni", "4g", 0.3683, 0.8683, 0], ["Pd", "2a", 0, 0, 0]]}}, "values": {"formation_energy_eV_per_atom": -0.402, "energy_above_hull_meV_per_atom": 4, "cohesive_energy_eV_per_atom": 4.1, "band_gap_eV": 0.0, "states_at_fermi_level_per_eV_per_atom": 0.64, "unenhanced_sommerfeld_coefficient_mJ_per_K2_per_mol_of_atoms": 1.5, "density_g_per_cm3": 4.2, "volume_Å3_per_atom": 19.66, "magnetic_order": "none", "dimensions_of_bonding": 3, "is_polar": false, "nearest_neighbours_Å": {"Sc–Ni": 2.55, "Sc–Pd": 2.85, "Mg–Ni": 3.0}, "neighbours": {"Sc1": "4 Ni at 2.61 Å, 4 Mg at 3.16 Å and 6 Sc (2 at 3.29 and 4 at 3.35 Å)", "Sc2": "2 Ni at 2.55 Å (80° apart), 2 Pd at 2.85 Å, 4 Mg (2 at 3.26 and 2 at 3.41 Å) and 5 Sc (2 at 3.29, 2 at 3.30 and 1 at 3.35 Å)", "Mg": "3 Ni (1 at 3.00 and 2 at 3.38 Å), 10 Sc (2 at 3.16, 4 at 3.26 and 4 at 3.41 Å) and 2 Mg at 3.29 Å", "Ni": "6 Sc (4 at 2.55 and 2 at 2.61 Å), 3 Mg (1 at 3.00 and 2 at 3.38 Å) and 2 Ni at 3.29 Å", "Pd": "8 Sc at 2.85 Å and 2 Pd at 3.29 Å"}, "lowest_mixture_of_other_formulas": [{"formula": "Sc5Mg4Pd2", "space_group": "Pbam", "share_of_atoms": 0.367, "formation_energy_eV_per_atom": -0.387, "structure_is_by_analogy": true}, {"formula": "ScNi", "space_group": "Pm-3m", "share_of_atoms": 0.293, "formation_energy_eV_per_atom": -0.466, "structure_is_from": "the Materials Project"}, {"formula": "Sc9Mg5Ni4", "space_group": "P4/mmm", "share_of_atoms": 0.24, "formation_energy_eV_per_atom": -0.255, "structure_is_by_analogy": true}, {"formula": "Sc2Pd", "space_group": "Fd-3m", "share_of_atoms": 0.1, "formation_energy_eV_per_atom": -0.662, "structure_is_from": "the Materials Project"}], "energy_above_that_mixture_meV_per_atom": 4}, "notes_on_the_results": {"notes": ["The formation energy is relative to hcp Sc (ferromagnetic in r²SCAN, unlike the real metal; the moments lower that metal by about 40 meV per Sc atom), hcp Mg, ferromagnetic fcc Ni and fcc Pd (ferromagnetic in r²SCAN, unlike the real metal; the moments lower that metal by about 10 meV per Pd atom).", "No lower state came from starting with parallel or opposed spins."]}, "run_times": {"relaxation_and_ground_state": ["The learned potential PET-OMat, first guess at the structure, which DFT may not use (20 atoms): 8 s on 4 vCPUs (AMD EPYC).", "r²SCAN single point, 2 runs (20 atoms): 21 s (108 k-points, light settings) and 44 s (32 k-points, spin-polarised) on 4 vCPUs (Intel Xeon).", "r²SCAN single point, 10 runs: from 9 s (20 atoms, 256 k-points) to 30 s (40 atoms, 54 k-points, spin-polarised, light settings) on 16 vCPUs, summing to 2.7 min.", "r²SCAN relaxation (20 atoms, 108 k-points, 4 steps): 14 s on 16 vCPUs (AMD EPYC).", "r²SCAN single point with band energies (20 atoms, 108 k-points, bands at 90 k-points): 24 s on 16 vCPUs (AMD EPYC).", "Together these used 58 vCPU-minutes."]}}